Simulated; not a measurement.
{"formula": "Ca4Se3Cl2", "space_group": "C2/m", "property": "relaxed structure and formation energy", "method": {"name": "r²SCAN+rVV10", "program": "dft"}, "notes": ["A learned potential took the relaxation's first steps, and DFT finished it. No distortion of lower symmetry was looked for, except any that an order of spins or orbitals brings, so the crystal may be unstable against one.", "The hull is built from a list of measured and predicted phases of these elements, in the same method. Most of those were relaxed by a learned potential and then loosely by DFT, which in a few left the potential's cell as it was.", "A label such as Ca1 counts that element's sites, in the structure's order.", "The formation energy is relative to fcc Ca, trigonal Se and Cl₂ molecules.", "Our list of phases has no other structure of this formula, so none was compared.", "The gap in r²SCAN+rVV10 is typically 20 to 30% too narrow, by our tests."], "structure": {"cell": {"a": 13.871, "b": 4.14, "c": 10.361, "beta": 123.34}, "sites": [["Ca", "4i", 0.2214, 0, 0.2991], ["Ca", "4i", 0.4021, 0, 0.1023], ["Se", "2a", 0, 0, 0], ["Se", "4i", 0.1865, 0, 0.7928], ["Cl", "4i", 0.3757, 0, 0.6192]], "relaxed_in": "r²SCAN+rVV10", "before_relaxation": {"source": "a calculated one, made by putting other elements into a structure from the Materials Project or the Crystallography Open Database and relaxing it with the learned potential PET-OMat", "space_group": "C2/m", "cell": {"a": 13.98, "b": 4.184, "c": 10.575, "beta": 123.24}, "sites": [["Ca", "4i", 0.222, 0, 0.2978], ["Ca", "4i", 0.4014, 0, 0.1008], ["Se", "2a", 0, 0, 0], ["Se", "4i", 0.1883, 0, 0.7965], ["Cl", "4i", 0.3743, 0, 0.6202]]}}, "values": {"formation_energy_eV_per_atom": -2.442, "energy_above_hull_meV_per_atom": 52, "cohesive_energy_eV_per_atom": 4.62, "band_gap_eV": 3.07, "gap_is_direct": false, "least_direct_gap_eV": 3.42, "density_g_per_cm3": 3.13, "volume_Å3_per_atom": 27.62, "magnetic_order": "none", "dimensions_of_bonding": 3, "is_polar": false, "nearest_neighbours_Å": {"Ca–Cl": 2.79, "Ca–Se": 2.86}, "neighbours": {"Ca1": "3 Cl (1 at 2.79 and 2 at 2.84 Å) and 3 Se (2 at 2.86 and 1 at 2.93 Å) [CaCl₃Se₃ octahedron, angles 80 to 102°]", "Ca2": "1 Cl at 2.84 Å and 5 Se (2 at 2.91, 1 at 2.95 and 2 at 2.97 Å) [CaClSe₅ octahedron, angles 85 to 94°]", "Se1": "6 Ca (2 at 2.93 and 4 at 2.97 Å)", "Se2": "5 Ca (2 at 2.86, 2 at 2.91 and 1 at 2.95 Å)", "Cl": "4 Ca (1 at 2.79 and 3 at 2.84 Å)"}, "lowest_mixture_of_other_formulas": [{"formula": "CaSe", "space_group": "Fm-3m", "share_of_atoms": 0.667, "formation_energy_eV_per_atom": -2.337, "structure_is_from": "the Materials Project"}, {"formula": "CaCl2", "space_group": "Pbca", "share_of_atoms": 0.333, "formation_energy_eV_per_atom": -2.808, "structure_is_by_analogy": true}], "energy_above_that_mixture_meV_per_atom": 52}, "notes_on_the_results": {"notes": ["Through its 3 Se and 3 Cl, Ca1 shares edges with 9 Ca, and corners with 4 Ca (Ca–Cl/Se–Ca 155 to 180°). Through its 5 Se and 1 Cl, Ca2 shares edges with 10 Ca, and corners with 5 Ca (Ca–Cl/Se–Ca 155 to 180°).", "The CaCl₂ in the mixture lies 10 meV per atom below a measured form, which is in space group Pnnm (COD 1011280).", "No moments survive from a start with parallel spins.", "The band gap is indirect, from Γ to the zone-boundary point k = (1, 0, 0). The least direct gap lies at a point near k = (0.79, 0, −0.02). Here k is in the reciprocal axes of the conventional cell."], "on_the_method": {"known_error": "On compounds with a large volume per atom in our tests, it missed measured formation enthalpies by 0.06 eV per atom and volumes by 1.7% on average. Its competing phases and elements may have used any of our builds. Put on one zero, their energies agreed within 0.13 meV per atom in nine of ten, but about one magnetic run in fifty ended in another state."}}, "run_times": {"relaxation_and_ground_state": ["The learned potential PET-MAD, first guess at the structure, which DFT may not use (9 atoms): 11 s on 4 vCPUs (Intel Xeon).", "r²SCAN+rVV10 single point, 2 runs (9 atoms): 10 s (180 k-points) and 20 s (48 k-points, spin-polarised) on 4 vCPUs.", "r²SCAN+rVV10 relaxation (9 atoms, 48 k-points, 5 steps): 9 s on 16 vCPUs (AMD EPYC).", "r²SCAN+rVV10 single point with band energies, 2 runs (9 atoms, 48 k-points): 6 s (bands at 11 k-points) and 21 s (bands at 86 k-points) on 4 vCPUs.", "r²SCAN+rVV10 single point with band energies (9 atoms, 48 k-points, bands at 10 k-points): 3 s on one H100 GPU.", "Together these used 6.9 vCPU-minutes and 3 s of an H100."]}}